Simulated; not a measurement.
{"formula": "CaAuP", "space_group": "P6_3/mmc", "property": "electron–phonon coupling and superconductivity", "method": {"name": "An attempt at harmonic phonons and their coupling to the electrons by linear response in PBEsol, with spin–orbit coupling, and then at the isotropic Eliashberg equations, with an assumed μ* of 0.13, the conventional value (arXiv:cond-mat/9604124), which we take at the phonons' root mean square energy", "program": "dft"}, "notes": ["The second relaxation has no spin–orbit coupling.", "It's in PBEsol since the DFT code's linear response in r²SCAN doesn't take spin–orbit coupling."], "caution": "Some of these results are doubtful; see the notes after them.", "structure": {"cell": {"a": 4.263, "c": 7.927}, "sites": [["Ca", "2a", 0, 0, 0], ["Au", "2c", "1/3", "2/3", 0.25], ["P", "2d", "1/3", "2/3", 0.75]], "relaxed_in": "r²SCAN", "starting_structure": "a measured one from the Crystallography Open Database"}, "values": {"electron_phonon_coupling_lambda": null, "superconducting_temperature_K": null}, "ground_state": {"method": "r²SCAN", "program": "dft", "energy_above_hull_meV_per_atom": 0, "magnetic_order": "none"}, "notes_on_the_results": {"notes": ["No value is given. It is a semimetal or a poor metal, with a plasma energy of 1.4 eV in PBEsol, whose few carriers depend too much on the functional and the mesh.", "The run for the linear response has 2.6 times as many states at the Fermi level as the ground state's, so its coupling could be that of another state. Relaxed again, its volume is 2.6% smaller. The run's numbers follow all the same. They may be far off.", "The DFT code relaxed the crystal again in PBEsol, where its volume is 2.6% smaller. Linear response gave its harmonic phonons and their coupling to the electrons, with spin–orbit coupling, on a mesh that stands for a supercell 13 Å wide. The electrons' smearing of 0.4 eV, with which the phonons were calculated, can hide a weak charge-density wave. For the sums over the Fermi surface, the phonons and their coupling were interpolated onto a much denser mesh.", "Coupling: λ = 0.17, with 0.14 states per eV per atom at PBEsol's Fermi level. The phonons that couple have a logarithmic mean of 13.3 meV and a root mean square of 18.0 meV, so λ⟨ω²⟩ = 54 meV². That product goes inversely as the mass of the atoms that move, so it weighs light atoms most, and compares the strength of scattering only between crystals of like masses. The highest phonon is 41.9 meV.", "Phonons under 15.1 meV give half of λ. By wavevector, the 7% of the zone that couples most strongly gives half. The three lowest of the 18 branches give 18%. By the atoms that move, Ca gives 0.04, Au gives 0.04 and P gives 0.08.", "Transition: the isotropic Eliashberg equations give none down to 0.1 K with an assumed repulsion of μ* = 0.13, or even 0.10.", "The coupling makes the electrons 1 + λ = 1.17 times as heavy, and with that their heat capacity over the temperature is γ = 1.14 mJ/(mol K²) per formula unit. The bands alone give a plasma energy of E = 1.4 eV and a Fermi speed of v = 0.33 × 10⁶ m/s, in the mean over directions. With no isotropic transition, no gap, penetration depth or coherence length is given.", "With an eighth of the points on the mesh for the Fermi surface, λ comes out 27% lower. That is usually mostly the coarser mesh's own error, and no error bar. The full mesh's density of states is within 3% of the converged one. The phonons' own mesh wasn't refined. At q = (0.5, 0, 0) and q = (0.5, 0, 0.5) in the reciprocal axes of the cell that is given, where a distortion would double the primitive cell, the phonons are merely interpolated, so an instability there could be missed."], "on_the_method": {"known_error": "In our tests on 11 heavy superconductors it gave 0.4 to 3.4 times the measured transition temperatures, and typically 0.8 times. Those runs had passed the checks that this one failed."}}, "run_times": {"this_property": ["PBEsol single point, 3 runs (6 atoms): from 5 s (81 k-points) to 8 s (1,008 k-points) on 4 vCPUs (AMD EPYC), summing to 21 s.", "PBEsol relaxation, 2 runs (6 atoms): 8 s (196 k-points, 5 steps) and 9 s (405 k-points, 3 steps) on 4 vCPUs (AMD EPYC).", "PBEsol+SOC DFPT electron–phonon coupling with its ground state, Boltzmann resistivity and Eliashberg equations (6 atoms, 486 k-points, 18-point q-mesh, 9,216-point fine k- and q-mesh): 63 min on 60 vCPUs (Intel Xeon).", "Together these used 63 vCPU-hours."]}}